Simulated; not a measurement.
{"series": "Core levels after a step on hydroxylated β-Ga₂O₃(010), with 5.8 terminal OH and 5.8 bridging OH per nm²: ZrL₄ binds at O–H and loses L as HL", "what_changes": "the ligand L", "about": "These values are gathered from the members' own records, and the series may have further members that aren't given here. A pair of members is compared in the methods that have both. The methods disagree on it if two put it in opposite orders, each by more than any stated margin, and it's otherwise too close to tell if one is within that margin. Signs are counted likewise. A percentage is null where the mean size is within the margin. Agreement between methods doesn't show that they're right.", "quantities": [{"quantity": "Zr 3d5/2 binding energy from the clean face's vacuum level, in eV", "methods_and_checks": ["Plane-wave PAW DFT in VASP 6.6.1, as the difference of total energies with and without a core hole, corrected on a surface for the hole's periodic images. Each functional takes the same structure, which r²SCAN+rVV10 in our DFT code relaxed, mostly from a learned potential's proposal. Each element's binding energies are tied to one measured line, so the functionals' agreement on their size shows little, and it's their changes between members that test them. The runs have a frozen core, and on our test molecules r²SCAN's 2p shifts of Al, Si, P and S were on average 6 to 7% larger than all-electron PySCF's, by up to 0.6 eV, and some metals' were off by as large a share or more. A small shift whose initial- and final-state parts nearly cancel can be off by a larger one. A member with unlike atoms of an element gives the sort that its note names. Unless the quantity names an element, that atom can be of another element from one member to the next, as the one that binds comes first. Outside metals each face has its own zero, its vacuum level, so a change of binding energy between faces includes that of their potentials, and spectra wouldn't show it as it stands. Members can differ in their site and coverage, and their own records have the known errors."], "members": [{"member": "Cl", "note": "3d5/2 of Zr in Cl3Zr, bonded to 3 Cl, and to 3 O of the surface; its own record has a doubt; its sort is unchecked against measurements", "r²SCAN": 187.46, "HSE06": 187.54, "PBEsol": 186.98}, {"member": "NMe₂", "note": "3d5/2 of Zr in C6H18N3Zr, bonded to 3 N, and to 4 O of the surface; its own record has a doubt; its sort is unchecked against measurements", "r²SCAN": 185.66, "HSE06": 185.69, "PBEsol": 185.27}], "agreement": {"margin": 0.1, "all methods": {"on_each_member's_sign": {"agree": 2, "disagree": 0}, "on_each_pair's_order": {"agree": 1, "disagree": 0}}, "HSE06 against r²SCAN": {"on_each_member's_sign": {"agree": 2, "disagree": 0}, "on_each_pair's_order": {"agree": 1, "disagree": 0}, "mean_difference": 0.055, "mean_absolute_difference_as_percent_of_the_mean_size": 0.0, "mean_absolute_difference_in_changes_between_members_as_percent_of_their_mean_size": 2.8}, "PBEsol against r²SCAN": {"on_each_member's_sign": {"agree": 2, "disagree": 0}, "on_each_pair's_order": {"agree": 1, "disagree": 0}, "mean_difference": -0.435, "mean_absolute_difference_as_percent_of_the_mean_size": 0.2, "mean_absolute_difference_in_changes_between_members_as_percent_of_their_mean_size": 5.0}}}, {"quantity": "shift from the substrate's own line, of a surface atom that the species has changed, in eV", "methods_and_checks": ["Plane-wave PAW DFT in VASP 6.6.1, as the difference of total energies with and without a core hole, corrected on a surface for the hole's periodic images. Each functional takes the same structure, which r²SCAN+rVV10 in our DFT code relaxed, mostly from a learned potential's proposal. Each element's binding energies are tied to one measured line, so the functionals' agreement on their size shows little, and it's their changes between members that test them. The runs have a frozen core, and on our test molecules r²SCAN's 2p shifts of Al, Si, P and S were on average 6 to 7% larger than all-electron PySCF's, by up to 0.6 eV, and some metals' were off by as large a share or more. A small shift whose initial- and final-state parts nearly cancel can be off by a larger one. A member with unlike atoms of an element gives the sort that its note names. Unless the quantity names an element, that atom can be of another element from one member to the next, as the one that binds comes first. Outside metals each face has its own zero, its vacuum level, so a change of binding energy between faces includes that of their potentials, and spectra wouldn't show it as it stands. Members can differ in their site and coverage, and their own records have the known errors."], "members": [{"member": "Cl", "note": "1s of surface O bonded to 2 Ga, and to Zr of the species; its own record has a doubt; its sort is unchecked against measurements", "r²SCAN": 0.08, "HSE06": 0.09, "PBEsol": 0.08}, {"member": "NMe₂", "note": "1s of surface O bonded to H and Ga, and to Zr of the species; the mean of 1 at 0.60 and 1 at 1.33 in r²SCAN; its own record has a doubt; its sort is unchecked against measurements", "r²SCAN": 0.97, "HSE06": 0.96, "PBEsol": 0.89}], "agreement": {"margin": 0.1, "all methods": {"on_each_member's_sign": {"agree": 1, "disagree": 0, "too_close_to_tell": 1}, "on_each_pair's_order": {"agree": 1, "disagree": 0}}, "HSE06 against r²SCAN": {"on_each_member's_sign": {"agree": 1, "disagree": 0, "too_close_to_tell": 1}, "on_each_pair's_order": {"agree": 1, "disagree": 0}, "mean_difference": 0.0, "mean_absolute_difference_as_percent_of_the_mean_size": 1.9, "mean_absolute_difference_in_changes_between_members_as_percent_of_their_mean_size": 2.2}, "PBEsol against r²SCAN": {"on_each_member's_sign": {"agree": 1, "disagree": 0, "too_close_to_tell": 1}, "on_each_pair's_order": {"agree": 1, "disagree": 0}, "mean_difference": -0.04, "mean_absolute_difference_as_percent_of_the_mean_size": 7.6, "mean_absolute_difference_in_changes_between_members_as_percent_of_their_mean_size": 9.0}}}]}